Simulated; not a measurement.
{"formula": "PbClF", "space_group": "P4/nmm", "property": "Raman spectrum", "method": {"name": "harmonic modes at Γ, from force constants, Born charges and Raman tensors by perturbation theory in r²SCAN, with Placzek's formula for a powder's areas at 532 nm and 300 K, off resonance", "program": "The DFT code, with our own scripts for the modes, their symmetries and their areas", "known_error": "In our tests on 40 insulators, half of 110 measured Raman lines were met within 1.4%, and nine in ten within 7%; the line of largest area was the one that is measured strongest in 8 of 10 crystals (whose spectra we took from memory), and no efficiency was set against a measured one."}, "notes": ["Strongest means of largest area. Widths aren't calculated, and a narrow line may stand taller.", "The vibrations are calculated without spin–orbit coupling, which can shift them with such heavy atoms.", "The remaining notes are on the crystal's structure and ground state.", "Without spin–orbit coupling, the gap in r²SCAN of a halide of Tl or Pb is typically about 10% too narrow.", "With spin–orbit coupling a gap in r²SCAN is usually too narrow, so it needn't be nearer the real one than the gap without."], "caution": "Some of these results are doubtful; see the notes after them.", "structure": {"origin_choice": 2, "cell": {"a": 4.108, "c": 7.262}, "sites": [["Pb", "2c", 0.25, 0.25, 0.2043], ["Cl", "2c", 0.25, 0.25, 0.6502], ["F", "2a", 0.75, 0.25, 0]], "relaxed_in": "r²SCAN", "starting_structure": "a measured one from the Crystallography Open Database"}, "values": {"lines_allowed_by_symmetry": 6, "strongest_line_cm-1": 163, "strongest_line_percent_of_area": 38, "strongest_line_efficiency_1e-9_per_cm_per_sr": 170, "total_efficiency_1e-9_per_cm_per_sr": 460, "lines": [{"frequency_cm-1": 43, "symmetry": "Eg", "area_percent_of_strongest": null, "kinetic_energy_and_motion": "Pb 100%"}, {"frequency_cm-1": 106, "symmetry": "A1g", "area_percent_of_strongest": 44, "kinetic_energy_and_motion": "Pb 92%"}, {"frequency_cm-1": 131, "symmetry": "Eg", "area_percent_of_strongest": 71, "kinetic_energy_and_motion": "Cl 99%"}, {"frequency_cm-1": 163, "symmetry": "A1g", "area_percent_of_strongest": 100, "kinetic_energy_and_motion": "Cl 92%"}, {"frequency_cm-1": 227, "symmetry": "B1g", "area_percent_of_strongest": 19, "kinetic_energy_and_motion": "F 100%"}, {"frequency_cm-1": 239, "symmetry": "Eg", "area_percent_of_strongest": 32, "kinetic_energy_and_motion": "F 98%"}], "optical_modes_by_where_symmetry_allows_them": {"Raman": "2A1g + B1g + 3Eg", "infrared": "2A2u + 2Eu"}, "mean_electronic_permittivity": 4.28}, "ground_state": {"method": "r²SCAN", "program": "dft", "energy_above_hull_meV_per_atom": 0, "magnetic_order": "none"}, "notes_on_the_results": {"notes": ["Its lines under 50 cm⁻¹ aren't counted among the strongest, in the shares or in the efficiencies. They lie close to the laser's own line, and their areas go nearly as the inverse square of an unsure frequency. As calculated, and in percent of the strongest line above 50 cm⁻¹, the area is 18 at 43 cm⁻¹.", "The line at 131 cm⁻¹ is 71% as strong as the strongest, so the calculation's error could make them change places.", "A separate calculation of its harmonic spectrum, by frozen waves, found no imaginary mode at its own wavevectors."]}, "run_times": {"this_property": ["r²SCAN DFPT Γ-point phonons, permittivity and Born charges with their ground state (6 atoms, 72 k-points, further k-points of its own for the field's response): 24 s on 4 vCPUs (AMD EPYC).", "r²SCAN DFPT Γ-point phonons with their ground state (6 atoms, 294 k-points): 18 s on 16 vCPUs (AMD EPYC).", "r²SCAN DFPT Raman tensors and χ⁽²⁾ with their ground state (6 atoms, 48 k-points, 108-point k-mesh for the density and further k-points of its own for the field's response): 30 s on 16 vCPUs (Intel Xeon).", "Together these used 14 vCPU-minutes."]}}